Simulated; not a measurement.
{"formula": "Hf3Ni3PdAs4", "space_group": "Pm", "property": "orbital make-up of the electronic states", "method": {"name": "r²SCAN, with Löwdin's projections of the states", "program": "our DFT code", "known_error": "In our tests on 61 crystals, our DFT code and VASP agreed within 0.05 eV on a centre and 1 point on a share nine times in ten, but another choice of orbitals often changes a share by 10 to 60% of itself, and typically moves a centre by 0.1 eV, or by 0.3 for an early metal's d and 0.7 for a metal's p."}, "notes": ["Our DFT code projects the states on free atoms' orbitals, made orthogonal by Löwdin's method, and our own script averages over energy, so counts and shares are approximate.", "A shell's centre is the mean energy of the middle 80% of its filled states, over all its element's atoms, and its marks are the means around their 10% and 90% points. Its count includes its share of the bonds, so a formally empty shell has one too.", "Energies are from the Fermi level, and states are counted down to −12 eV, or −17 for Hf 5d, As 4s and As 4p. A shell may have gaps between its marks, so its centre is a mean and needn't be a level. Weight in a distant band can pull a mark far out, and the centre too.", "Densities of states are of both spins, and are converged to about 5%, except beside narrow peaks and in dips. Those at the Fermi level are averaged over about 0.1 eV, so beside a steep edge they take in its tail.", "The rest of the states lies in shells that aren't named, such as most elements' outer s, or in no orbital, as between the atoms. Most metals' empty p shells aren't projected on, so their neighbours' counts and shares take in part of that weight.", "These states are calculated without spin–orbit coupling, which would split Hf 5d."], "values": {"filled_shells": {"Hf 5d": {"electrons_per_atom": 3.1, "centre_eV": -3.37, "lower_mark_eV": null, "upper_mark_eV": -0.8}, "Ni 3d": {"electrons_per_atom": 8.9, "centre_eV": -2.32, "lower_mark_eV": -4.2, "upper_mark_eV": -1.1}, "Pd 4d": {"electrons_per_atom": 9.1, "centre_eV": -4.1, "lower_mark_eV": -5.9, "upper_mark_eV": -2.0}, "As 4s": {"electrons_per_atom": 1.5, "centre_eV": -12.36, "lower_mark_eV": -13.4, "upper_mark_eV": -8.0}, "As 4p": {"electrons_per_atom": 3.8, "centre_eV": -4.55, "lower_mark_eV": -6.8, "upper_mark_eV": -1.5}}, "states_at_the_fermi_level_per_eV_per_atom": 0.12, "mean_states_per_eV_per_atom_in_ranges_from_the_fermi_level": {"−1.5 to 0 eV": 0.58, "−0.3 to 0 eV": 0.14, "0 to 0.3 eV": 0.33, "0 to 1.5 eV": 0.47}, "shares_at_the_fermi_level_percent": {"Hf 5d": 41, "Ni 3d": 32, "As 4p": 17, "Pd 4d": 4, "As 4s": 2, "the rest": 5}, "states_at_the_fermi_level_per_eV_per_atom_of_its_element": {"Hf 5d": 0.18, "Ni 3d": 0.14, "Pd 4d": 0.052, "As 4s": 0.005, "As 4p": 0.055}}, "structure": {"cell": {"a": 6.454, "b": 3.825, "c": 7.255, "beta": 90.97}, "sites": [["Hf", "1a", 0, 0, 0], ["Hf", "1a", 0.4913, 0, 0.8586], ["Hf", "1b", 0.5542, 0.5, 0.4787], ["Ni", "1a", 0.412, 0, 0.2266], ["Ni", "1a", 0.8747, 0, 0.6189], ["Ni", "1b", 0.6592, 0.5, 0.1121], ["Pd", "1b", 0.1731, 0.5, 0.7306], ["As", "1a", 0.2603, 0, 0.5239], ["As", "1a", 0.7894, 0, 0.3003], ["As", "1b", 0.281, 0.5, 0.0791], ["As", "1b", 0.7803, 0.5, 0.7993]], "relaxed_in": "r²SCAN", "starting_structure": "a calculated one from the Open Quantum Materials Database"}, "ground_state": {"method": "r²SCAN", "program": "our DFT code", "energy_above_hull_meV_per_atom": 20, "magnetic_order": "none"}, "notes_on_the_results": {"notes": ["Part of Hf 5d lies far down, among the s bands, which pull its lower mark down to −8.8 eV, so that isn't given as a value.", "Within 1.5 eV of the Fermi level the density of states, per eV and atom and averaged over about 0.1 eV, is highest (1.02) at −0.80 eV. Within 1.5 eV of the Fermi level it is lowest (0.11) at −0.05 eV."]}, "run_times": {"this_property": ["Our DFT code, r²SCAN single point with density of states (11 atoms, 270 k-points, 1,530-point k-mesh for the density of states): 2.8 min on 16 vCPUs (Intel Xeon)."]}}